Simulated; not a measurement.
{"formula": "CuAlSe2", "space_group": "I-42d", "property": "the gap and the moments in a hybrid functional", "method": {"name": "a hybrid functional, starting from the crystal as relaxed in r²SCAN", "program": "dft", "settings": {"hybrid": "r2SCAN0"}, "run_in": "r²SCAN0", "as_run": ["The DFT code calculated the crystal as relaxed in r²SCAN, with no atom moved, in r²SCAN0, which has 25% exact exchange at every range, with the rest of exchange and correlation from r²SCAN."], "in_general": "Bands and any moments are made self-consistent in the hybrid from the ground state's magnetic order, with atoms held and without spin–orbit coupling. The less a crystal screens, the more exact exchange it needs. In our tests against 125 nonmagnetic solids' measured gaps, HSE06 was mostly nearer where PBE0 gave under 5 eV, which averaged 0.5 too wide. PBE0 was nearer above. Beyond 6.5 eV both fell short. The DFT code gives the levels and the moments, and our own scripts find the band edges among them."}, "notes": ["The DFT code calculated the crystal as relaxed in r²SCAN, with no atom moved, in r²SCAN0, which has 25% exact exchange at every range, with the rest of exchange and correlation from r²SCAN."], "values": {"band_gap_by_r²SCAN0_in_eV": 3.26}, "structure": {"cell": {"a": 5.595, "c": 11.049}, "sites": [["Cu", "4a", 0, 0, 0], ["Al", "4b", 0, 0, 0.5], ["Se", "8d", 0.2526, 0.25, 0.125]], "relaxed_in": "r²SCAN", "starting_structure": "a measured one from the Crystallography Open Database"}, "notes_on_the_results": {"notes": ["Band gap (r²SCAN0): 3.26 eV, direct, at Γ. r²SCAN's own gap is 1.50 eV, and direct."]}, "run_times": {"this_calculation": ["r²SCAN0 single point with band energies (8 atoms, 5×5×5 k-mesh, bands at 4 k-points): 52 s on 16 vCPUs (Intel Xeon)."]}}